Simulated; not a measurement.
{"formula": "CaSiO3", "space_group": "C2/c", "property": "point defect", "of": {"defect": "interstitial Si"}, "method": {"name": "r²SCAN supercell at one k-point, searched from several starting structures in PBEsol, corrected for its size, and set against HSE06's band edges", "program": "VASP 6.6.1, with our DFT code for the band edges and the permittivity, and pydefect 0.10.1 for the correction", "known_error": "This sort of defect wasn't checked systematically, but donors' levels deeper than 0.1 eV were 0.4 eV from measured ones on average, and anion vacancies' 0.6 eV; formation energies were 0.5 eV off for Schottky and Frenkel pairs, nearly all in halides, and a like calculation of neutral oxygen vacancies was 0.8 eV off."}, "notes": ["Charges from +4 to 0 were calculated, in a supercell of 90 atoms whose images lie 10.5 Å apart. There, at one mean-value k-point, away from Γ, VASP relaxed 19 defect structures with PBEsol, and then, with r²SCAN, the best at each charge that the defect held. A relaxation stops, often at its first step in the second functional, once it is predicted to gain under 4 meV more in the first or 8 meV in the second, and that gain is counted. One that runs out of steps may have up to 50 meV left. The size correction (after Kumagai and Oba) uses a static permittivity of 7.6 to 10.4 by axis.", "The remaining notes are on the crystal's structure and ground state.", "A real form can lie above another if it is made at high pressure or temperature. DFT can also misrank two forms, as r²SCAN puts rutile above anatase, and hcp Co above bcc.", "The gap in r²SCAN is typically 20 to 30% too narrow, by our tests."], "caution": "Some of these results are doubtful; see the notes after them.", "structure": {"cell": {"a": 11.806, "b": 6.846, "c": 10.513, "beta": 111.26}, "sites": [["Ca", "4c", 0.25, 0.25, 0], ["Ca", "8f", 0.0869, 0.2407, 0.499], ["Si", "4e", 0, 0.8407, 0.25], ["Si", "8f", 0.1281, 0.4528, 0.2447], ["O", "4e", 0, 0.3581, 0.25], ["O", "8f", 0.0499, 0.0558, 0.8948], ["O", "8f", 0.1116, 0.3061, 0.7477], ["O", "8f", 0.1277, 0.4043, 0.096], ["O", "8f", 0.2293, 0.3989, 0.3876]], "relaxed_in": "r²SCAN", "starting_structure": "a measured one from the Crystallography Open Database"}, "values": {"host_band_gap_eV": 6.54, "stable_charges": [4, 2, 0], "further_charges_may_be_stable": true, "transition_levels": [{"charges": "+4/+2", "above_valence_band_eV": 3.07, "below_conduction_band_eV": 3.47}, {"charges": "+2/0", "above_valence_band_eV": 4.63, "below_conduction_band_eV": 1.91}], "formation_energy_with_fermi_level_at_valence_band_top_eV": {"+4": -10.51, "+3": -6.81, "+2": -4.37, "+1": 0.38, "0": 4.88}, "formation_energy_with_fermi_level_in_mid_gap_eV": 2.17, "growth_for_these_energies": {"favours_the_defect": "most", "chemical_potentials_from_elements_at_0_K_eV": {"Si": 0.0}, "in_equilibrium_with": ["elemental Si"]}, "opposite_growth": {"chemical_potentials_from_elements_at_0_K_eV": {"Si": -7.03}, "in_equilibrium_with": ["O₂ gas at 1000 K and 1 bar", "solid Ca₃Si₂O₇ from the Materials Project"], "adds_to_formation_energy_eV": 7.02}, "capture_of_a_carrier": {"charge_before": 0, "captures": "hole", "zero_phonon_line_eV": 4.5, "relaxation_energy_eV": 1.6, "mean_phonon_energy_meV": 72, "huang_rhys_factor": 22.4, "classical_barrier_to_nonradiative_capture_eV": 1.31, "emission_peak_if_radiative_eV": 2.9, "emission_width_at_300_K_eV": 0.85}}, "ground_state": {"method": "r²SCAN", "program": "our DFT code", "energy_above_hull_meV_per_atom": 17, "magnetic_order": "none"}, "notes_on_the_results": {"notes": ["Aligned by the mean electrostatic potential, HSE06's valence-band top lies 0.79 eV below r²SCAN's, and its conduction-band bottom 0.30 eV above r²SCAN's, whose gap is 5.45 eV with the supercell's settings. Unless it is said below, a deep level stays put while those edges move, so its depth changes by that edge's shift.", "The level (+4/+2) takes more than one electron at once (negative U), and there the charge +3 lies 0.63 eV higher. The level (+2/0) takes more than one electron at once (negative U), and there the charge +1 lies 0.13 eV higher.", "At a charge of +2, it has 3 O at 1.76 Å, and 4 O atoms have moved 0.6 to 0.7 Å off their sites. At a charge of +4, it has 4 O at 1.63 Å. At a charge of 0, it has 2 O at 1.83 Å, and one O atom has moved 0.8 Å towards it.", "At a charge of 0 the defect can capture a hole from the valence-band top, which frees 4.50 eV. The atoms then move, by 2.7 amu^½ Å in mass-weighted distance, and give 1.60 eV to phonons, so the emission peaks at 2.90 eV. Of that relaxation, 0.48 eV is the correction for the cell's size, mostly for the ions' polarisation beyond it. The motion and its forces are only those within the cell. By the forces that set off that motion, the phonons' mean energy is 72 meV, and so the Huang–Rhys factor is 22. That makes the band 0.80 eV wide at half its height in the cold, and 0.85 eV at 300 K. The two states' parabolas cross 1.3 eV up, which is the classical barrier to capture without light. Any error in HSE06's gap passes into these energies. This capture is at the level (+1/0), 4.50 eV above the valence-band top and 2.04 eV below the conduction-band bottom. That isn't among the levels above, since the state at a charge of +1 misses being stable by 0.13 eV where it comes nearest. In that state, with one unpaired electron and 50% of the atoms' spin on one Si, it has 2 O at 1.78 Å, and 2 O atoms have moved 0.6 to 0.7 Å towards it. Stiff modes rule the phonons' mean energy, so the Huang–Rhys factor is a lower bound. The hole is taken from its band's edge, though by this method it first traps itself in this crystal, by 1.05 eV, which would lower the zero-phonon line by as much. In our tests in GaN, this method's emission peaks were 0.15 to 0.9 eV too low.", "At a charge of +2 at least one starting structure didn't settle, or rearranged the whole cell, and is left out. No run was made at a negative charge, since the search stops where PBEsol shows no level of the defect's own for more electrons, so such a state isn't ruled out.", "O₂ is taken as no richer than at 1000 K and 1 bar, and all else is at 0 K. With the Fermi level less than 2.63 eV above the valence-band top its energy is below zero, so it would form until it had pushed the Fermi level back.", "The size correction reaches 4.0 eV, so the energy at a charge of +4 and +3 is less sure. Each charge's spin was chosen at a k-point that splits degenerate levels, and in PBEsol unless another came close there, so a higher one may be the true one. Only its likeliest places were calculated, so a lower one may have been missed. Only the nearest neighbours are listed, so longer bonds may be left out. HSE06 often makes so wide a gap too narrow, by a few tenths of an eV or, in the widest, by over 2 eV, so levels may lie further from one edge or both than is given, and one just inside the true gap may be missed. The edges' error also passes into the formation energies of charged states, and of those with a shallow or localised carrier.", "The remaining notes are on the crystal's structure and ground state.", "The crystal lies 17 meV per atom above another structure of this formula, a measured one (COD 9005777) in space group P-1."]}, "run_times": {"this_property": ["Our DFT code, r²SCAN single point (30 atoms, 24 k-points): 11 s on 4 vCPUs (AMD EPYC).", "Our DFT code, HSE06 single point with band energies (30 atoms, 15 k-points, bands at 1 k-point): 64 s on 16 vCPUs (AMD EPYC).", "Our DFT code, r²SCAN single point with band energies (30 atoms, 63 k-points, bands at 4 k-points): 11 s on 16 vCPUs (AMD EPYC).", "Our DFT code, r²SCAN DFPT Γ-point phonons, permittivity and Born charges with their ground state (30 atoms, 24 k-points, further k-points of its own for the field's response): 6 s on one H100 GPU.", "pydefect, finite-size charge corrections, 20 runs: 2 to 3 s each on 4 vCPUs, summing to 44 s.", "Its runs, timed or not, include those on the perfect crystal, and any on an element, but not those behind its hull of competing phases."]}}